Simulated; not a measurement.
{"material": "amorphous SiO₂/largely crystalline HfO₂ with an oxide layer of 75% Pb and 25% Sr", "family": "dipole layers between amorphous silica and largely crystalline hafnia", "design": {"dopant": "Pb", "codopant": "Sr", "share": 25}, "added_cations_1e14_per_cm2": {"Pb": 5.44, "Sr": 1.81}, "method": "Learned potentials made this structure. NEP89 quenched the two films, and PET-MAD relaxed them, and then, with every mass set to 25 u, melted the middle of the stack at 5000 K, held it at 3200 K for 4.5 ps, cooled it to 1400 K in 9 ps and then to 100 K, and relaxed it. r²SCAN at 500 eV (PAW, Γ point, dipole correction) then relaxed it for up to 12 steps, towards 0.12 eV/Å. Atoms tagged 0 stayed where the potentials put them, and those tagged 2 moved as one body. The undoped stacks' and crystalline oxides' values were calculated beforehand in the DFT code, with the same PAW files. A threshold shift is the vacuum step of a blank, which is the same stack with a layer of HfO₂, less this stack's.", "check_against_measurements": "This method missed its check: for six elements, differences between mean shifts were 0.32 V off, where 0.25 was allowed and predicting no change gives 0.44. That supports a large change's direction, and not its size. The other quantities are unchecked. No measured shift was compared for Pb. Measured with Sr alone, in other stacks: the most negative of five caps of unknown dose (Kirsch et al., Applied Physics Letters, 2008), whose shifts were 0.25 to 0.6 V in size (Sivasubramani et al., VLSI Symposium 2007).", "limits": "There is no silicon channel, gate metal or fixed charge, and the layer was put at the interface by hand. The potentials have no explicit long-range electrostatics. PET-MAD's energies favour large dipoles more than r²SCAN's do, so it probably exaggerates differences between layers. The slab's free faces can set its gap. The melt's height is fixed by an assumed volume for each oxide, which the added thickness mostly repeats.", "note": "This is one small glass. Its step scatters from glass to glass by 0.6 to 1.2 V, depending on the layer, so only the mean of many is a prediction. A state's shares are as the DFT code divides it among the atoms, and another division would give other shares.", "zero_of_the_shifts": "The blank only adds HfO₂ to HfO₂, which should shift nothing, yet its vacuum step lies 0.26 ± 0.05 V from that of the stack with no layer, for an unknown cause. So the zero of these shifts is unsure by about that much, and those from the blank were mostly more negative than the measured ones.", "threshold_shift_of_all_cells_V": {"mean": -1.01, "standard_error": 0.082, "cells": 128, "mean_from_the_stack_with_no_layer": -0.745}, "r2SCAN": {"vacuum_step_hafnia_less_silica_eV": -1.635, "slab_gap_eV": 3.819, "highest_filled_state_shares": {"O": 0.73, "Si": 0.02, "Hf": 0.02, "Pb": 0.23, "Sr": 0.0}, "lowest_empty_state_shares": {"O": 0.45, "Si": 0.02, "Hf": 0.06, "Pb": 0.47, "Sr": 0.01}, "threshold_shift_V": -0.054, "largest_force_left_eV_per_angstrom": 0.538, "dopants": {"Pb": {"effective_coordination_number": 3.41, "oxygen_bond_angstrom": 2.351, "share_of_its_oxygens_on_Si": 0.59, "share_of_its_oxygens_on_Hf": 0.41}, "Sr": {"effective_coordination_number": 5.61, "oxygen_bond_angstrom": 2.566, "share_of_its_oxygens_on_Si": 0.55, "share_of_its_oxygens_on_Hf": 0.55}}, "Si_O_Si_bridges": 42, "oxygens_on_one_Si": 12, "O_O_bonds": 0}, "structure_from_the_learned_potentials": {"cell_angstrom": [10.5, 10.5, 29.0], "elements": "O O O O O O O O O Si O O Si Si O Si Si Si O O O O O O O Si O O O O O Si O O O O O O O O O O Si Si Si O Si O O O Si O O O Si Si O O Si Si Si O Si O Si Si O O Si O Si Si O Hf O O O O O O O Hf Hf O O O Hf Hf O Hf O O O Hf Hf O Hf O O O Hf O O O O O O Hf O O O O Hf O O Hf O Hf Hf O O O O Hf O Hf O O O O O Hf O Hf Hf O Hf Hf O Hf O Hf O O O O O Pb Sr O O O O O Sr Pb Pb Pb Pb Pb", "tags": "1001000100101011101011011101100011011110001100100000001011101111101100002221211212211121211222111111121212112122211111221221121112222212212221221111111111111111", "positions_angstrom": [[1.579, 5.732, 12.47], [7.977, 2.748, 6.703], [0.426, 9.484, 7.285], [3.745, 10.218, 12.176], [2.584, 2.646, 5.576], [4.185, 0.449, 6.037], [9.515, 9.741, 5.099], [1.699, 5.934, 9.777], [2.039, 4.202, 7.602], [7.746, 1.691, 7.899], [1.99, 2.192, 10.182], [6.371, 1.012, 7.442], [2.593, 1.0, 9.329], [0.568, 9.525, 5.659], [2.783, 7.878, 15.49], [5.335, 5.161, 9.543], [1.408, 6.7, 11.198], [9.56, 9.828, 8.073], [6.682, 0.224, 10.086], [1.297, 8.131, 5.162], [1.266, 10.07, 12.66], [4.218, 0.747, 9.454], [8.597, 4.931, 5.462], [8.891, 1.164, 11.414], [7.693, 2.391, 9.348], [2.57, 6.708, 16.591], [0.085, 3.268, 6.074], [6.96, 7.52, 18.257], [5.907, 6.395, 10.416], [8.351, 9.051, 7.318], [9.152, 0.88, 7.903], [5.559, 10.349, 6.695], [4.234, 2.316, 12.601], [10.417, 7.409, 11.275], [2.138, 6.81, 7.337], [2.032, 10.097, 10.042], [9.553, 9.062, 9.509], [5.582, 4.436, 13.288], [1.664, 5.558, 15.858], [9.245, 4.48, 8.046], [2.243, 1.184, 7.728], [7.773, 6.522, 7.413], [9.089, 7.776, 10.397], [1.31, 0.752, 13.824], [9.147, 3.828, 6.537], [1.614, 5.299, 5.279], [5.366, 3.367, 12.065], [8.038, 7.598, 5.076], [1.598, 0.23, 5.326], [6.657, 4.666, 8.672], [1.607, 3.85, 6.084], [4.051, 5.562, 8.595], [10.165, 6.702, 6.442], [6.602, 9.758, 5.555], [7.502, 1.511, 10.708], [1.216, 6.734, 6.002], [2.906, 0.968, 14.309], [7.742, 8.195, 11.214], [5.322, 10.055, 9.44], [2.69, 1.112, 6.158], [6.14, 7.782, 11.229], [2.455, 7.96, 11.494], [2.372, 9.593, 11.538], [5.158, 8.794, 10.426], [4.211, 0.835, 13.254], [8.066, 5.465, 8.593], [4.882, 4.057, 10.662], [6.667, 2.444, 11.763], [8.619, 6.443, 6.04], [5.19, 9.317, 7.927], [2.451, 5.576, 8.35], [8.099, 9.102, 5.706], [5.452, 3.896, 22.107], [3.982, 7.396, 23.494], [2.686, 2.149, 23.869], [5.185, 1.853, 16.524], [5.128, 9.146, 23.92], [7.814, 9.178, 15.482], [8.202, 1.409, 15.43], [7.981, 3.897, 21.917], [1.896, 7.467, 17.952], [6.568, 5.646, 22.398], [1.318, 2.149, 22.394], [4.511, 7.738, 19.073], [6.744, 2.074, 20.274], [9.487, 9.015, 20.092], [1.319, 9.148, 22.392], [2.77, 7.09, 19.826], [10.38, 2.146, 23.921], [2.587, 0.592, 19.814], [9.163, 5.493, 19.561], [2.687, 9.151, 23.867], [2.685, 5.652, 23.868], [3.982, 0.396, 23.497], [7.954, 3.922, 19.803], [6.884, 9.292, 20.244], [5.268, 2.139, 18.596], [6.809, 0.578, 18.165], [4.006, 2.206, 20.214], [1.552, 5.549, 20.264], [5.688, 9.254, 18.599], [2.732, 7.398, 21.91], [1.769, 9.06, 20.189], [5.127, 5.645, 23.919], [1.426, 2.189, 20.242], [7.936, 5.649, 23.873], [6.344, 3.941, 18.427], [6.497, 0.408, 15.904], [0.202, 3.898, 22.108], [9.412, 10.495, 18.052], [0.203, 7.398, 22.106], [10.38, 9.148, 23.92], [9.233, 7.397, 23.5], [6.723, 5.808, 20.232], [4.235, 0.155, 18.744], [8.018, 7.439, 16.358], [9.063, 2.356, 19.272], [0.245, 9.059, 18.556], [3.981, 3.895, 23.498], [7.982, 0.398, 21.915], [1.537, 0.122, 18.127], [7.938, 2.15, 23.874], [7.983, 7.396, 21.915], [2.735, 3.791, 19.804], [3.373, 3.138, 18.01], [6.569, 2.148, 22.399], [8.917, 6.266, 15.019], [9.472, 7.667, 17.763], [6.596, 5.886, 16.394], [2.732, 0.398, 21.911], [5.454, 0.398, 22.107], [9.234, 0.396, 23.498], [0.203, 0.398, 22.103], [1.317, 5.649, 22.394], [5.553, 5.898, 18.336], [5.128, 2.147, 23.924], [6.57, 9.147, 22.397], [8.237, 0.526, 19.697], [5.456, 7.397, 22.106], [9.232, 3.897, 23.501], [7.937, 9.15, 23.872], [8.335, 7.26, 19.793], [2.729, 3.898, 21.913], [10.379, 5.648, 23.922], [8.703, 6.313, 9.796], [0.554, 0.159, 15.131], [5.71, 7.668, 12.762], [10.094, 1.693, 16.831], [3.526, 3.671, 15.746], [5.5, 0.437, 14.111], [3.953, 5.924, 16.986], [5.441, 9.315, 16.639], [0.672, 2.108, 13.304], [4.017, 5.384, 19.658], [3.125, 10.079, 16.369], [7.507, 4.458, 14.915], [0.573, 6.896, 14.306], [8.9, 10.44, 13.741], [0.171, 2.882, 11.24], [4.146, 6.479, 13.552]]}, "structure_after_r2SCAN": {"cell_angstrom": [10.5, 10.5, 29.0], "elements": "O O O O O O O O O Si O O Si Si O Si Si Si O O O O O O O Si O O O O O Si O O O O O O O O O O Si Si Si O Si O O O Si O O O Si Si O O Si Si Si O Si O Si Si O O Si O Si Si O Hf O O O O O O O Hf Hf O O O Hf Hf O Hf O O O Hf Hf O Hf O O O Hf O O O O O O Hf O O O O Hf O O Hf O Hf Hf O O O O Hf O Hf O O O O O Hf O Hf Hf O Hf Hf O Hf O Hf O O O O O Pb Sr O O O O O Sr Pb Pb Pb Pb Pb", "tags": "1001000100101011101011011101100011011110001100100000001011101111101100002221211212211121211222111111121212112122211111221221121112222212212221221111111111111111", "positions_angstrom": [[1.228, 5.486, 12.333], [7.977, 2.748, 6.703], [0.426, 9.484, 7.285], [3.503, 10.028, 11.895], [2.584, 2.646, 5.576], [4.185, 0.449, 6.037], [9.515, 9.741, 5.099], [1.61, 5.827, 9.727], [2.039, 4.202, 7.602], [7.746, 1.691, 7.899], [1.893, 1.926, 10.24], [6.371, 1.012, 7.442], [2.55, 0.844, 9.288], [0.568, 9.525, 5.659], [1.711, 7.367, 15.21], [5.307, 5.082, 9.526], [1.252, 6.551, 11.145], [9.56, 9.828, 8.073], [6.644, 0.129, 10.085], [1.297, 8.131, 5.162], [0.958, 10.048, 12.22], [4.171, 0.636, 9.487], [8.597, 4.931, 5.462], [8.792, 1.131, 11.472], [7.658, 2.338, 9.373], [1.573, 6.1, 16.204], [0.085, 3.268, 6.074], [6.062, 6.808, 17.795], [5.844, 6.214, 10.541], [8.351, 9.051, 7.318], [9.152, 0.88, 7.903], [5.559, 10.349, 6.695], [3.99, 2.134, 12.421], [10.326, 7.384, 11.238], [2.138, 6.81, 7.337], [1.963, 9.854, 9.741], [9.478, 9.067, 9.515], [5.295, 4.275, 13.061], [0.677, 4.982, 15.435], [9.245, 4.48, 8.046], [2.243, 1.184, 7.728], [7.773, 6.522, 7.413], [9.002, 7.778, 10.388], [1.029, 0.638, 13.441], [9.147, 3.828, 6.537], [1.614, 5.299, 5.279], [5.133, 3.173, 11.879], [8.038, 7.598, 5.076], [1.598, 0.23, 5.326], [6.657, 4.666, 8.672], [1.607, 3.85, 6.084], [4.051, 5.562, 8.595], [10.165, 6.702, 6.442], [6.602, 9.758, 5.555], [7.423, 1.43, 10.71], [1.216, 6.734, 6.002], [2.628, 0.628, 14.013], [7.658, 8.119, 11.235], [5.285, 9.949, 9.466], [2.69, 1.112, 6.158], [6.059, 7.639, 11.293], [2.294, 7.792, 11.42], [2.142, 9.403, 11.281], [5.144, 8.642, 10.4], [3.95, 0.612, 12.987], [8.066, 5.465, 8.593], [4.764, 3.85, 10.451], [6.488, 2.301, 11.728], [8.619, 6.443, 6.04], [5.19, 9.317, 7.927], [2.451, 5.576, 8.35], [8.099, 9.102, 5.706], [4.518, 3.203, 21.619], [3.048, 6.703, 23.007], [1.752, 1.456, 23.382], [4.453, 1.119, 16.099], [4.195, 8.453, 23.432], [7.324, 8.702, 15.123], [7.673, 0.918, 15.31], [7.048, 3.204, 21.429], [0.896, 6.742, 17.6], [5.634, 4.953, 21.91], [0.384, 1.456, 21.907], [3.588, 7.094, 18.544], [5.827, 1.425, 19.783], [8.594, 8.334, 19.683], [0.385, 8.455, 21.904], [1.885, 6.389, 19.372], [9.446, 1.453, 23.433], [1.734, -0.094, 19.331], [8.233, 4.823, 19.074], [1.753, 8.458, 23.379], [1.752, 4.959, 23.38], [3.048, -0.297, 23.009], [7.004, 3.284, 19.322], [5.979, 8.582, 19.759], [4.391, 1.487, 18.077], [5.994, -0.133, 17.75], [3.101, 1.535, 19.708], [0.658, 4.846, 19.785], [4.839, 8.566, 18.08], [1.798, 6.705, 21.422], [0.875, 8.392, 19.738], [4.193, 4.952, 23.432], [0.528, 1.483, 19.731], [7.002, 4.956, 23.386], [5.474, 3.321, 17.862], [5.975, -0.178, 15.557], [-0.732, 3.206, 21.62], [8.631, 9.914, 17.712], [-0.731, 6.705, 21.619], [9.446, 8.455, 23.432], [8.299, 6.704, 23.012], [5.789, 5.119, 19.753], [3.398, -0.52, 18.246], [7.123, 6.925, 15.905], [8.152, 1.725, 18.824], [-0.626, 8.387, 18.148], [3.047, 3.202, 23.01], [7.048, -0.295, 21.428], [0.715, -0.582, 17.647], [7.004, 1.456, 23.387], [7.05, 6.704, 21.428], [1.832, 3.099, 19.292], [2.5, 2.477, 17.479], [5.635, 1.455, 21.912], [8.086, 5.654, 14.757], [8.539, 7.067, 17.361], [5.527, 5.472, 15.761], [1.798, -0.295, 21.423], [4.52, -0.295, 21.62], [8.301, -0.297, 23.011], [-0.731, -0.295, 21.616], [0.383, 4.956, 21.906], [4.614, 5.25, 17.82], [4.195, 1.454, 23.437], [5.636, 8.454, 21.909], [7.361, -0.153, 19.272], [4.522, 6.704, 21.619], [8.298, 3.204, 23.014], [7.004, 8.457, 23.385], [7.428, 6.603, 19.321], [1.795, 3.205, 21.425], [9.445, 4.955, 23.434], [8.656, 6.302, 9.804], [0.147, 0.04, 14.652], [5.654, 7.532, 12.83], [9.448, 1.264, 16.787], [2.358, 3.127, 15.138], [5.3, 0.134, 13.682], [2.97, 5.317, 16.534], [4.804, 8.612, 16.079], [0.78, 2.198, 13.128], [3.117, 4.702, 19.166], [2.382, 9.562, 15.899], [6.801, 3.823, 14.724], [-0.233, 6.447, 13.912], [8.537, 10.132, 13.527], [0.1, 2.859, 11.056], [4.175, 6.284, 13.801]]}, "run_times": ["melt and quench of 2 cells with the learned potential PET-MAD, 64 runs (160 atoms): 2,044 to 4,398 s each on 4 vCPUs (AMD EPYC, Intel Xeon).", "r²SCAN relaxation, 128 runs (160 atoms): 132 to 1,260 s each on 16 vCPUs (AMD EPYC, Intel Xeon).", "HSE06 single point, 4 runs (160 atoms): 402 to 963 s each on 16 vCPUs (AMD EPYC, Intel Xeon)."]}